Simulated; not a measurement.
{"formula": "Sr3CoON2", "space_group": "P4/mmm", "property": "band gap and magnetic moments under pressure", "method": {"name": "r²SCAN, from cells of slightly less and more volume with the shape and atoms relaxed, at 0 K", "program": "dft", "known_error": "In our tests of r²SCAN on nine mostly stiff crystals without moments, the gap's dE/d ln V was on average 1.0 eV from the measured one and its dE/dP 7 meV per GPa, though a soft crystal's error per GPa can be many times that, and those tests say nothing of a magnet's slopes."}, "notes": ["The remaining notes are on the crystal's structure and ground state.", "r²SCAN can choose the wrong magnetic order, or give one to a crystal that really has none."], "caution": "The crystal's structure or ground state is in some doubt; see the notes after the results.", "structure": {"cell": {"a": 3.778, "c": 8.894}, "sites": [["Sr", "1a", 0, 0, 0], ["Sr", "2h", 0.5, 0.5, 0.2824], ["Co", "1b", 0, 0, 0.5], ["O", "1c", 0.5, 0.5, 0], ["N", "2g", 0, 0, 0.3006]], "relaxed_in": "r²SCAN", "starting_structure": "a calculated one, made by putting other elements into a structure from the Materials Project or the Crystallography Open Database and relaxing it with the learned potential PET-OMat"}, "values": {"gap_slope_with_pressure_meV_per_GPa": -34.3, "gap_slope_with_log_volume_eV": 2.72, "least_direct_gap_slope_with_log_volume_eV": 1.18, "log_moment_slope_with_log_volume": 0.15, "hydrostatic_bulk_modulus_GPa": 79.3}, "ground_state": {"method": "r²SCAN", "program": "dft", "energy_above_hull_meV_per_atom": 8, "band_gap_eV": 0.56, "magnetic_order": "antiferromagnetic"}, "notes_on_the_results": {"notes": ["With 2% less and more volume (steps of 0.02 in ln V), and the shape and atoms relaxed, in the same magnetic order, the pressure changes by +1.66 and −1.51 GPa, which is a bulk modulus of 79.3 GPa. Each 1% of volume changes a by 0.39% and c by 0.22%.", "The r²SCAN gap changes by −55 meV when squeezed and by +53 meV when stretched, so dE/d ln V is 2.72 eV and dE/dP is −34.3 meV per GPa.", "The least direct gap changes by −24 meV when squeezed and by +23 meV when stretched, so its dE/d ln V is 1.18 eV and its dE/dP is −14.9 meV per GPa.", "The integral of the spin density's size, which is 0.47 μB per atom, changes by −0.31% when squeezed and by +0.30% when stretched, so d ln m/d ln V is 0.15.", "The remaining notes are on the crystal's structure and ground state.", "Without a U, the gap in r²SCAN of a compound with moments on an open d shell can be several times too narrow."]}, "run_times": {"this_property": ["r²SCAN relaxation in a fixed cell, 6 runs (14 atoms, 150 k-points, spin-polarised): from 13 s (1 step) to 21 s (4 steps) on 16 vCPUs (AMD EPYC), summing to 1.7 min.", "r²SCAN single point with band energies, 3 runs (14 atoms, 150 k-points, bands at 34 k-points, spin-polarised): 15 to 17 s each on 16 vCPUs (AMD EPYC), summing to 48 s.", "Together these used 40 vCPU-minutes."]}}